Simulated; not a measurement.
{"formula": "Ni5Ir2Zn", "space_group": "Fmm2", "property": "band gap", "method": {"name": "HSE06, without phonons or spin–orbit coupling", "program": "dft", "known_error": "In our tests HSE06 closed several narrow gaps, of up to 0.3 eV, and an optical one of 0.75 eV. A zero can also be false where the real crystal has a lower symmetry."}, "notes": ["The remaining notes are on the crystal's structure and ground state.", "r²SCAN can give a metal moments that are too large, or that the real one lacks, and can choose the wrong order."], "structure": {"cell": {"a": 5.186, "b": 8.345, "c": 8.788}, "sites": [["Ni", "4a", 0, 0, 0], ["Ni", "8b", 0.25, 0.25, 0.0804], ["Ni", "8d", 0.2459, 0, 0.2492], ["Ir", "8c", 0, 0.2453, 0.8284], ["Zn", "4a", 0, 0, 0.5051]], "relaxed_in": "r²SCAN", "starting_structure": "a calculated one from the Alexandria database"}, "values": {"band_gap_eV": 0.0}, "ground_state": {"method": "r²SCAN", "program": "dft", "energy_above_hull_meV_per_atom": 39, "band_gap_eV": 0.0, "band_gap_with_spin_orbit_eV": 0.0, "magnetic_order": "ferromagnetic"}, "notes_on_the_results": {"notes": ["Neither spin has a gap at the Fermi level in HSE06."]}, "run_times": {"this_property": ["HSE06 single point with band energies (8 atoms, 189 k-points, bands at 13 k-points, spin-polarised): 2.0 min on 16 vCPUs (AMD EPYC).", "HSE06 single point (8 atoms, 189 k-points, spin-polarised): 2.8 min on 16 vCPUs (AMD EPYC).", "Together these used 77 vCPU-minutes."]}}